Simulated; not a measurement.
{"film": "amorphous In–Ga–Zn oxide (In:Ga:Zn = 4:2:3)", "defect": "one F in place of an O", "series": "F atoms in place of O in amorphous In–Ga–Zn oxide (In:Ga:Zn = 4:2:3), from site to site", "method": "Plane-wave PAW DFT in our DFT code, at the one k-point (¼, ¼, ¼) and at the film's own fixed lattice. r²SCAN found the structures, with the middle of a smooth cutoff at 330 eV in the searches and then at 540 eV. HSE06, DD-PBE0 and HISS are single points at those structures, at 510 eV. DD-PBE0 has 1/ε∞ = 0.267 of exact exchange, by the film's calculated ε∞, and HISS is a double range-separated hybrid. An even number of electrons was relaxed without spin, and then tested for a lower magnetic state in r²SCAN, but not in the hybrids. \"HSE06, relaxed\" is no single point, but has each structure converged again in HSE06. At each charge DFT relaxed starting structures about the site. Where a first round of those gave a form of the wanted sort, with an even number of electrons, a learned potential proposed more. The lowest form of that sort was taken, which needn't be the lowest in the cell. Where hops were searched, it then settled, step by step, into any lower minimum that it reaches with its charge kept, either over less than 0.2 eV or, if that minimum is no hop away, by a way no higher than its lowest hop. The film wasn't annealed about it. At +1 it's the ion F⁻ at the chosen O's site, or within 2.5 Å of it. At −1, r²SCAN searched for a form that traps two further electrons on metals, of which one lies within 4.2 Å of that site or of the ion. Where there is none, or the level (+1/−1) lies over the conduction edge, it's a shallow donor as far as this search shows, and any such trap is at most metastable. Its starts had the ion at or beside its site, so that form and level are for an ion that has had no time to diffuse away. Parting into a neutral vacancy and a distant ion is often lower, and is estimated apart, where both were calculated. That adds the vacancy's formation energy to that of the added ion that is its cell's lowest in r²SCAN, with no interaction or barrier. Charge 0 wasn't searched, since all three traps of one electron that we tested gave it to the band in a larger cell. A formation energy has the Fermi level at the same method's conduction edge, counts F from ½F₂ and O from ½O₂ at rest, and has Kumagai and Oba's correction for a charge's images. A level (q/q′) is the Fermi level at which those charges' lowest forms tie. Unless they say otherwise, levels are counted from the same method's conduction edge in the perfect cell, with its atoms at rest, so a positive one is in the band. The valence edge is that cell's highest filled level, and a level under it means that the holes would rather be in the band. Two charges' forms may lie at different places, and what is calculated from both then includes the energy of that move. The edges are from a 2×2×2 mesh through Γ. Electrons that spread over more than a quarter of the atoms are the band's, and give no value. Atoms' charges and spins, lengths and harmonic wavenumbers are r²SCAN's, the last with all but the defect's own atoms held. A free energy adds the ideal gases, those atoms' modes and an O₂'s spin states, less the chosen O's three modes for each O of the film that those atoms include or replace, and no other change in the film's vibrations or edges. To see whether the glass itself had relaxed, each of r²SCAN's forms was undone and relaxed, which can miss a gain. A form one hop away wasn't, and may include one. It's the end of a hop that was recorded, and others may end lower. In, Ga and Zn count as bonded to O, F or N within 2.65, 2.35 and 2.5 Å, and to Cl within 0.35 more. Two anions are bonded within 2.1 Å, or 2.3 with Cl. A metal's count of O leaves out an added O₂. Its bond to O is broken or made if it passes that length by 0.15 Å on both sides. Coordinates are in Å from the middle of the defect's anions, or from the O that has most of a lone hole, as are a form's distances to the chosen site and to other forms. The film's change leaves out any atom that is added or taken out, with its bonds.", "film's_making": "The film is modelled by 6 cubic, periodic and stoichiometric cells of 168 atoms, with no surface and no hydrogen of their own. A learned potential cooled each from a melt, at 10 K/ps from 1,900 to 700 K, at no pressure. 2 more of this film's cells were dropped for beginning to crystallise. r²SCAN relaxed the cells to zero pressure, though a cube keeps a shear stress of about 1 GPa, and aged them: it put a vacancy (neutral, and +2) or a proton at each O, or a hydride beside each metal atom, relaxed, undid that and relaxed again, and kept any form that was over 0.04 eV lower with no O–O or metal–metal bond. A wider search can still find lower ones. A sputtered or ALD film isn't made so, and its structure may differ.", "known_errors": "At 30 sites of ten such defects in three compositions, r²SCAN's search was repeated with up to twice the starts and other random shakes. Of their 55 forms, 51 kept their energy within 0.05 eV. The other four differed by 0.3 to 0.5 eV (20 to 35% of r²SCAN's mean gap), two each way, so a search can miss a lower form. The two that fell were among the five traps beside F or Cl, so the level (+1/−1) may well be too high, there by 0.15 eV. In cells four times as large, relaxed again in r²SCAN at the lower cutoff and with no new search, 55 formation energies moved by 0.13 eV, and 39 levels by 0.12 (root mean squares; both about 9% of that gap). Those of charged added O, of two holes and of two trapped electrons moved by up to 0.5. At the same structures, 16 r²SCAN levels differed in VASP by 0.04 eV, and 47 formation energies by 0.08 (root mean squares; 3 and 6% of that gap). From each method's conduction edge, 27 two-electron levels of added O, and of N, F or Cl in an O's place, lay on average 0.60 eV higher in r²SCAN than in the RPA with G₀W₀'s edge, and 0.42 higher in HSE06 (20 and 14% of G₀W₀'s gap). DD-PBE0's and HISS's differed from the RPA's by 2 and 4% of it (root mean squares).", "lab_check": "No energy or level of this defect in an amorphous film was compared with a measurement, so those and their trends with composition are unchecked. In crystals, the enthalpies of making ZnF₂ and GaF₃ from their metals' oxides and F₂, with O₂ given off, were compared with measured ones, at 298 K and with r²SCAN's harmonic modes. HSE06's were 2.5% off (0.05 eV for each F; a root mean square), within our bar of 0.2 eV, r²SCAN's and DD-PBE0's 3%, and HISS's 6%. In crystalline In₂O₃ and ZnO, r²SCAN's search found no form that traps further electrons. That agrees with measured films of In₂O₃ and (Mg,Zn)O, in which F is a shallow donor, though most of their F gives no carrier. HSE06's gap of amorphous InGaZnO₄ is 21% under measured ones, and DD-PBE0's and HISS's are 8 to 9% over.", "cell": {"atoms": "In32 Ga16 Zn24 O96", "side_Å": 12.96, "film's_density_g/cm³": 6.04}, "site": "cell 4, site 80 (In3Zn), an O that was chosen at random, apart from its cell's others", "that_O_in_the_perfect_film": {"its_metals_(and_how_many_O_each_has)": "Zn at 1.94 Å (4 O), In at 2.12 Å (5 O), In at 2.24 Å (5 O), In at 2.28 Å (6 O)", "Bader_charge_e": -1.27, "electron's_potential_energy_over_the_mean_at_O_eV": -0.16, "atoms_within_3.5_Å_of_it_xyz": "O 0.00 0.00 0.00; Zn 0.27 -0.09 1.92; In -1.72 -1.06 -0.65; In -0.06 2.13 -0.70; In 1.48 -1.57 -0.75; O 1.88 2.14 0.22; O -0.37 -2.78 -0.64; O 2.57 -0.88 0.98; O -1.57 1.43 -2.02; O -1.60 0.86 2.33; O 1.05 -0.83 -2.70; O -3.23 0.27 -0.17; O -2.35 -1.81 1.43"}, "cell's_gap_eV": {"r²SCAN": 1.03, "HSE06": 2.09, "DD-PBE0": 2.94, "HISS": 3.02, "HSE06, relaxed": 2.14}, "calculated_static_permittivity_in_the_correction": 13.1, "charges": [{"charge": "+1", "starting_structures": "21", "it_is": "a fluoride ion", "its_anions": [{"atom": "F", "its_metals_(and_how_many_O_each_has)": "Zn at 1.99 Å (3 O), In at 2.18 Å (4 O), In at 2.38 Å (5 O)", "Bader_charge_e": -0.78}], "from_the_chosen_site_Å": 0.17, "film's_change": {"furthest_move": "In by 0.75 Å", "move_over_0.5_Å": "1 In", "bonds_made": "1 In–O"}, "atoms_within_3.5_Å_xyz": "F 0.00 0.00 0.00; Zn 0.37 0.03 1.96; In -1.76 -1.08 -0.69; In 1.58 -1.55 -0.88; O -0.31 -2.64 -0.72; O 2.54 -0.75 0.87; O -1.50 0.97 2.24; O 1.75 2.43 0.00; O 1.12 -0.65 -2.73; O -1.46 1.74 -2.06; In -0.14 2.97 -0.97; O -3.13 0.38 -0.25; O -2.31 -1.69 1.38; O 0.58 -1.67 2.92", "its_own_atoms'_wavenumbers_cm⁻¹": [365, 278, 230], "formation_energy_eV": {"r²SCAN": -1.26, "HSE06": -1.1, "DD-PBE0": -0.74, "HISS": -0.8, "HSE06, relaxed": -1.07}, "of_which_the_images'_correction_in_r²SCAN_eV": 0.11, "to_add_for_a_free_energy_eV": {"against": "1 bar of F₂ and 0.2 bar of O₂", "100 °C": -0.06, "250 °C": -0.09, "400 °C": -0.12}}, {"charge": "−1", "starting_structures": "42, of which 31 shared their charge with a band, or had no bond to hold it", "it_is": "a fluoride ion, with two electrons trapped near it", "its_anions": [{"atom": "F", "its_metals_(and_how_many_O_each_has)": "Zn at 2.12 Å (2 O), In at 2.14 Å (4 O), In at 2.37 Å (5 O)", "Bader_charge_e": -0.79}], "trapped_electrons": {"of_the_highest_filled_level": "In with 4 O has 21% (and gains 0.68 e), Zn with 2 O has 17% (and gains 0.34 e)", "closest_of_those_metals": "In–Zn at 2.59 Å, against 3.18 in the perfect film"}, "from_the_chosen_site_Å": 0.21, "film's_change": {"furthest_move": "O by 1.55 Å", "move_over_0.5_Å": "2 O and 1 In", "bonds_broken": "1 In–O and 2 Zn–O", "bonds_made": "3 In–O"}, "atoms_within_3.5_Å_xyz": "F 0.00 0.00 0.00; Zn 0.48 0.35 2.03; In -1.74 -1.01 -0.72; In 1.56 -1.54 -0.90; O -0.33 -2.63 -0.76; O 2.59 -0.79 0.79; O -1.48 1.06 2.38; O 1.09 -0.62 -2.75; O -2.31 -1.63 1.34; O -3.11 0.46 -0.26; O 1.66 2.69 -0.25; O -1.54 1.78 -2.15; In -0.21 3.06 -1.14; O 0.53 -1.42 2.91; Zn -3.03 0.19 1.71", "its_own_atoms'_wavenumbers_cm⁻¹": [362, 242, 201], "trapped_electrons'_Kohn–Sham_level_from_the_conduction_edge_eV": {"r²SCAN": -0.29, "HSE06": -0.86, "DD-PBE0": -1.63, "HISS": -1.34, "HSE06, relaxed": -0.99}, "formation_energy_eV": {"r²SCAN": 0.04, "HSE06": -0.17, "DD-PBE0": -0.55, "HISS": -0.53, "HSE06, relaxed": -0.21}, "of_which_the_images'_correction_in_r²SCAN_eV": 0.08, "to_add_for_a_free_energy_eV": {"against": "1 bar of F₂ and 0.2 bar of O₂", "100 °C": -0.07}}], "between_the_charges'_forms_in_r²SCAN_Å": {"+1 and −1": 0.1}, "levels_from_the_conduction_edge_eV": {"(+1/−1)": {"r²SCAN": 0.65, "HSE06": 0.46, "DD-PBE0": 0.1, "HISS": 0.13, "HSE06, relaxed": 0.43}}, "stablest_of_these_charges_at_the_conduction_edge,_before_any_hop": {"r²SCAN": "+1", "HSE06": "+1", "DD-PBE0": "+1", "HISS": "+1", "HSE06, relaxed": "+1"}, "those_methods_agree_on_it": true, "formation_energy_of_this_site's_bare_vacancy,_before_any_settling_elsewhere,_by_charge_eV": {"+2": {"r²SCAN": 3.23, "HSE06": 3.41, "DD-PBE0": 4.19, "HISS": 4.53, "HSE06, relaxed": 3.46}, "0": {"r²SCAN": 3.69, "HSE06": 3.38, "DD-PBE0": 3.43, "HISS": 3.81, "HSE06, relaxed": 3.37}}, "energy_of_filling_it_from_½F₂,_with_electrons_at_the_conduction_edge_eV": {"from charge 0 to +1": {"r²SCAN": -4.95, "HSE06": -4.48, "DD-PBE0": -4.18, "HISS": -4.61, "HSE06, relaxed": -4.44}, "from charge +2 to +1": {"r²SCAN": -4.49, "HSE06": -4.51, "DD-PBE0": -4.94, "HISS": -5.33, "HSE06, relaxed": -4.53}}, "if_it_parts_into_that_vacancy_and_a_distant_ion": {"added_ions_compared_in_this_cell": 2, "formation_energy_of_the_lowest_at_−1_eV": {"r²SCAN": -3.53, "HSE06": -3.48, "DD-PBE0": -3.88, "HISS": -4.13, "HSE06, relaxed": -3.5}, "its_sum_with_the_neutral_vacancy's_eV": {"r²SCAN": 0.16, "HSE06": -0.1, "DD-PBE0": -0.45, "HISS": -0.32, "HSE06, relaxed": -0.13}, "that_sum_over_the_searched_form_at_−1_eV": {"r²SCAN": 0.11, "HSE06": 0.08, "DD-PBE0": 0.1, "HISS": 0.21, "HSE06, relaxed": 0.07}, "level_(+1/−1)_with_that_sum,_from_the_conduction_edge_eV": {"r²SCAN": 0.71, "HSE06": 0.5, "DD-PBE0": 0.15, "HISS": 0.24, "HSE06, relaxed": 0.47}}, "notes": ["At charge −1, in r²SCAN, the highest filled level lies over the conduction edge or within 0.3 eV of it, so in a larger cell the band may take its electrons.", "In r²SCAN, HSE06, DD-PBE0, HISS and relaxed HSE06 it's a shallow donor here, unless the ion can leave its site behind, and this form at −1 is at most metastable."], "note_on_the_runs": "A run of rough relaxations has up to four, with the time of all and the steps of the longest.", "run_times": ["rough r²SCAN relaxations of a search, in our DFT code, 22 runs (168 atoms): 144 to 1,452 s each on 4 vCPUs (AMD EPYC, Intel Xeon).", "relaxations with a learned potential, and not DFT (168 atoms): 6 s on one shared H100.", "r²SCAN relaxation and single point, in our DFT code, 2 runs (168 atoms): 256 to 315 s each on 8 vCPUs (Intel Xeon).", "single points in HSE06, DD-PBE0, HISS, with the search for lower states, in our DFT code, 2 runs (168 atoms): 49 to 62 s each on one H100.", "HSE06 relaxation and single point, in our DFT code, 2 runs (168 atoms): 25 to 37 s each on one H100.", "r²SCAN force constants by finite differences, in our DFT code, 3 runs (168 atoms): 254 to 637 s each on 8 vCPUs (AMD EPYC, Intel Xeon).", "the molecule F₂ in each method, with its modes, in our DFT code (2 atoms): 270 s on 8 vCPUs (AMD EPYC).", "the molecule O₂ in each method, in our DFT code (2 atoms): 291 s on 8 vCPUs (AMD EPYC).", "rough r²SCAN relaxations of a search, in our DFT code (168 atoms): 78 s on 8 vCPUs (AMD EPYC).", "r²SCAN relaxation and single point, in our DFT code (168 atoms): 13 s on one H200.", "single points in HSE06, DD-PBE0, HISS, with the search for lower states, in our DFT code (168 atoms): 37 s on one H200.", "HSE06 relaxation and single point, in our DFT code (168 atoms): 28 s on one H200.", "single points in r²SCAN, HSE06, DD-PBE0, HISS, with the search for lower states, in our DFT code (168 atoms): 120 s on one H200.", "single points in HSE06, with the search for lower states, in our DFT code (168 atoms): 39 s on one H200."]}